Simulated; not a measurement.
{"formula": "Ti2MoB2", "space_group": "P4/mbm", "property": "relaxed structure and formation energy", "method": {"name": "r²SCAN", "program": "dft", "known_error": "On alloys and other crystals with few anions or none in our tests, it missed measured formation enthalpies by 0.05 eV per atom and volumes by 1.5% on average. Its competing phases and elements may have used any of our builds. Put on one zero, their energies agreed within 0.13 meV per atom in nine of ten, but about one magnetic run in fifty ended in another state."}, "notes": ["A learned potential took the relaxation's first steps, and DFT finished it. No distortion of lower symmetry was looked for, except any that an order of spins or orbitals brings, so the crystal may be unstable against one.", "The hull is built from a list of measured and predicted phases of these elements, in the same method. Most of those were relaxed by a learned potential and then loosely by DFT, which in a few left the potential's cell as it was.", "In our tests the cohesive energies of 22 transition metals missed by 0.4 eV per atom on average, and a compound carries its elements' errors in proportion.", "The states at the Fermi level are averaged over about 0.1 eV.", "The formation energy is relative to ω-Ti (lower in r²SCAN than its usual form), bcc Mo and α-rhombohedral B.", "Our list of phases has no other structure of this formula, so none was compared."], "structure": {"cell": {"a": 6.021, "c": 3.159}, "sites": [["Ti", "4g", 0.1828, 0.6828, 0], ["Mo", "2b", 0, 0, 0.5], ["B", "4h", 0.3946, 0.8946, 0.5]], "relaxed_in": "r²SCAN", "before_relaxation": {"source": "a calculated one from the Alexandria database", "space_group": "P4/mbm", "cell": {"a": 6.035, "c": 3.173}, "sites": [["Ti", "4g", 0.1823, 0.6823, 0], ["Mo", "2b", 0, 0, 0.5], ["B", "4h", 0.3945, 0.8945, 0.5]]}}, "values": {"formation_energy_eV_per_atom": -0.718, "energy_above_hull_meV_per_atom": 21, "cohesive_energy_eV_per_atom": 6.19, "band_gap_eV": 0.0, "states_at_fermi_level_per_eV_per_atom": 0.47, "unenhanced_sommerfeld_coefficient_mJ_per_K2_per_mol_of_atoms": 1.12, "density_g_per_cm3": 6.19, "volume_Å3_per_atom": 11.45, "magnetic_order": "none", "dimensions_of_bonding": 3, "is_polar": false, "nearest_neighbours_Å": {"B–B": 1.79, "Ti–B": 2.39, "Mo–B": 2.46}, "neighbours": {"Ti": "6 B (4 at 2.39 and 2 at 2.40 Å), 4 Mo at 2.71 Å and 7 Ti (1 at 3.11, 4 at 3.12 and 2 at 3.16 Å)", "Mo": "4 B at 2.46 Å, 8 Ti at 2.71 Å and 2 Mo at 3.16 Å", "B": "1 B at 1.79 Å, 6 Ti (4 at 2.39 and 2 at 2.40 Å) and 2 Mo at 2.46 Å"}, "lowest_mixture_of_other_formulas": [{"formula": "Ti3B4", "space_group": "Immm", "share_of_atoms": 0.7, "formation_energy_eV_per_atom": -0.993, "structure_is_from": "the Materials Project"}, {"formula": "TiMo2", "space_group": "I4/mmm", "share_of_atoms": 0.3, "formation_energy_eV_per_atom": -0.147, "structure_is_from": "OQMD"}], "energy_above_that_mixture_meV_per_atom": 21}, "notes_on_the_results": {"notes": ["The relaxed crystal is itself among the listed phases, one from Alexandria.", "No lower state came from starting with parallel or opposed spins."]}, "run_times": {"relaxation_and_ground_state": ["The learned potential PET-MAD, first guess at the structure, which DFT may not use (10 atoms): 13 s on 4 vCPUs (AMD EPYC).", "r²SCAN single point, 10 runs: from 6 s (10 atoms, 256 k-points, light settings) to 21 s (20 atoms, 128 k-points, spin-polarised, light settings) on 4 vCPUs (AMD EPYC), summing to 1.9 min.", "r²SCAN single point, 2 runs (20 atoms, spin-polarised, light settings): 11 s (160 k-points) and 15 s (128 k-points) on 16 vCPUs (AMD EPYC).", "r²SCAN relaxation (10 atoms, 288 k-points, 5 steps): 14 s on 4 vCPUs (AMD EPYC).", "r²SCAN single point with band energies (10 atoms, 400 k-points, bands at 198 k-points): 6 s on 16 vCPUs (AMD EPYC).", "Together these used 18 vCPU-minutes."]}}